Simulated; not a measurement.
{"material": "amorphous Sn₁₅Te₈₅", "nominal_atomic_percent": {"Sn": 15.0, "Te": 85.0}, "how_its_cells_were_made": "A learned potential (a NEP) cooled 6 melts of about 100 atoms (starting temperature 1200 K) at 0.7 K/ps, under 0.3 GPa, and another, PET-MAD, annealed them. VASP, in r²SCAN+rVV10 without spin, then relaxed each glass's atoms and volume at 0 K. The melts were cooled under a load, which was chosen to bring six trial glasses near their measured densities. So fast a quench leaves more disorder than a real glass has, and the composition may really crystallise or unmix.", "cell": "Number 5 of 6. One cell's values scatter about the glass's.", "atoms_in_the_cell": {"Sn": 15, "Te": 85}, "structure": {"method": "A learned potential's quench, last relaxed in r²SCAN+rVV10 by our DFT code.", "cubic_cell_side_angstrom": 15.218, "positions_angstrom": {"Sn": [[7.36, 0.39, 13.33], [3.67, 12.58, 13.41], [10.39, 12.85, 12.87], [12.18, 12.48, 9.22], [8.67, 14.96, 9.17], [11.98, 6.75, 11.83], [5.37, 11.12, 4.52], [12.98, 6.89, 6.92], [4.96, 8.26, 0.71], [4.42, 13.62, 8.33], [10.41, 0.49, 1.17], [9.76, 14.81, 4.93], [4.92, 5.72, 3.68], [2.96, 14.15, 1.57], [2.76, 0.76, 11.31]], "Te": [[7.17, 9.41, 2.36], [6.76, 3.2, 11.93], [1.6, 3.53, 8.65], [4.61, 11.86, 0.84], [13.5, 5.54, 9.52], [3.06, 10.02, 10.19], [13.67, 8.04, 3.75], [8.07, 2.0, 0.43], [6.71, 5.83, 1.28], [9.54, 9.2, 5.65], [9.42, 12.22, 10.07], [11.88, 10.66, 6.36], [12.34, 6.79, 0.24], [8.85, 2.86, 4.44], [7.73, 12.87, 14.51], [10.18, 0.43, 12.1], [4.02, 6.95, 7.6], [10.31, 3.36, 7.11], [2.97, 9.81, 3.18], [0.21, 15.1, 12.95], [10.51, 11.54, 1.66], [14.28, 5.35, 3.48], [0.92, 12.89, 14.5], [13.67, 14.32, 5.98], [14.7, 12.29, 7.58], [14.0, 5.28, 13.34], [6.22, 9.04, 13.35], [6.33, 0.54, 2.45], [1.28, 8.98, 5.23], [14.08, 2.61, 0.8], [10.76, 9.82, 13.04], [3.25, 5.43, 14.01], [8.91, 8.25, 14.33], [8.68, 9.14, 9.78], [7.88, 11.65, 6.5], [7.68, 2.67, 9.32], [14.43, 11.51, 2.44], [5.37, 3.84, 15.07], [1.03, 2.1, 4.07], [9.95, 5.6, 3.37], [8.87, 6.4, 9.47], [11.36, 15.1, 7.68], [11.93, 13.46, 0.22], [11.96, 12.76, 4.15], [12.13, 9.48, 9.13], [1.1, 13.03, 3.78], [6.49, 8.07, 4.7], [4.44, 5.23, 11.23], [6.96, 14.48, 6.76], [2.51, 12.89, 10.54], [4.46, 3.0, 8.89], [3.24, 9.64, 12.93], [2.46, 6.88, 9.97], [0.96, 3.1, 11.62], [14.47, 9.52, 12.11], [13.12, 4.15, 5.73], [14.93, 9.42, 9.19], [0.88, 9.89, 0.81], [4.22, 0.3, 13.95], [1.14, 2.13, 14.41], [6.33, 10.25, 8.42], [9.97, 6.46, 6.73], [3.7, 11.22, 7.01], [15.05, 0.23, 2.43], [4.72, 2.33, 6.15], [0.78, 7.19, 12.98], [3.04, 3.07, 2.38], [2.18, 5.61, 1.63], [12.17, 1.46, 14.15], [6.15, 14.56, 10.7], [6.69, 4.37, 5.76], [2.63, 15.14, 6.62], [12.45, 3.03, 9.04], [1.95, 6.37, 5.9], [11.07, 8.1, 2.53], [11.53, 1.55, 3.59], [8.34, 13.63, 2.31], [10.45, 4.34, 12.73], [8.1, 5.76, 12.52], [0.78, 0.87, 8.47], [6.4, 12.02, 12.03], [13.24, 12.55, 11.87], [13.41, 9.72, 14.92], [10.52, 4.61, 0.72], [4.66, 14.08, 4.18]]}}, "density": {"method": "The volume that VASP's r²SCAN+rVV10 gave after the learned potential's quench.", "known_error": "It was about 4% under the measured density in 32 chalcogenide glasses and films.", "g_per_cm3": 5.95}, "thermal_conductivity": {"method": "Calculated by the harmonic theory of Allen and Feldman, in r²SCAN+rVV10 without spin, by our plane-wave PAW DFT code. That relaxed the cell's atoms again at its volume, to 0.003 eV/Å, and found its force constants by perturbation theory, at 300 eV and Γ. They were interpolated to 4×4×4 wavevectors. The long-ranged forces of the Born charges are left out in this cell, where the filled and empty levels at that k-point, which may be a defect's, lie within 0.5 eV, and the levels there are smeared by 0.05 eV. A mode's diffusivity sums its couplings to the others by the heat flux, and we gave that sum's delta function a Gaussian's standard deviation of 0.26 meV, which is four spacings of the lower half of the modes. The modes have Bose–Einstein statistics, and the structure is frozen at every temperature. Anharmonicity, the long free paths of sound waves, any electrons' heat and a film's interfaces are left out.", "known_error": "It usually reads low, and it failed its check on changes. For about 35 chalcogenide glasses and films at room temperature, it gave a median of about 0.75 of the measured value, and 0.6 to 1.15 for eight in ten. Most bulk selenides read about 0.7, as did Ge₂Sb₂Te₅, the best-measured film, while one laboratory's films and two Te-rich glasses mostly read high. It followed the changes among bulk Ge–Ga–Se glasses, but among like tellurides it did worse than assuming none. Other temperatures are unchecked, and many such glasses soften or crystallise below 600 K.", "cautions": ["Some of these results are doubtful; see the notes after them."], "at_300_k_w_per_m_k": 0.166, "along_x_y_and_z_at_300_k_w_per_m_k": [0.153, 0.162, 0.184], "by_temperature_w_per_m_k": {"100 K": 0.157, "150 K": 0.162, "200 K": 0.165, "250 K": 0.166, "300 K": 0.166, "400 K": 0.167, "500 K": 0.167, "600 K": 0.167}, "notes_on_the_results": {"cautions": ["In this cell, some interpolated modes away from Γ are imaginary, and are left out."]}}, "run_times": ["r²SCAN+rVV10 relaxation, perturbation theory and Allen–Feldman sums in our DFT code (100 atoms): 3,572 s on 16 vCPUs (AMD EPYC)."]}